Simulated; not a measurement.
{"formula": "C6H13HgNO2Se", "space_group": "P2_1", "property": "electric field gradients and quadrupole couplings", "method": {"name": "r²SCAN+rVV10", "program": "dft", "known_error": "These runs use's own PAW data, which differ from the ground state's."}, "notes": ["The gradients are for atoms at rest. Vzz is the tensor's principal value of largest size. A coupling is the size of eQVzz/h, for the isotope's tabulated quadrupole moment Q (Stone, IAEA, INDC(NDS)-0833, 2021). A site's number counts its element's sites in the structure's order.", "Spin–orbit coupling is left out, which can move the gradients at and beside Hg. In our tests it moved some heavy elements' by next to nothing, and Bi's in Bi₂Se₃ by over half.", "We haven't compared a gradient at Hg with measurement, so the known error doesn't cover it.", "Our tests had no ²H, and no ¹⁴N in a molecule. Where water or a CH₃, NH₃ or NH₄ group turns, a measured coupling is an average, and can be far smaller.", "The remaining notes are on the crystal's structure and ground state.", "In a crystal of molecules, the gap in r²SCAN+rVV10 was typically 35 to 45% narrower than by G₀W₀ in our tests."], "caution": "Some of these results are doubtful; see the notes after them.", "values": {"sites": {"N": {"Vzz_1e21_V_per_m2": 3.79, "asymmetry": 0.84, "isotope": "14N", "quadrupole_coupling_size_MHz": 1.87, "highest_NQR_line_MHz": 1.8}, "H1": {"Vzz_1e21_V_per_m2": 2.57, "asymmetry": 0.04, "isotope": "2H", "quadrupole_coupling_size_MHz": 0.178, "highest_NQR_line_MHz": 0.135}, "H2": {"Vzz_1e21_V_per_m2": 2.8, "asymmetry": 0.08, "isotope": "2H", "quadrupole_coupling_size_MHz": 0.193, "highest_NQR_line_MHz": 0.149}, "H3": {"Vzz_1e21_V_per_m2": 2.72, "asymmetry": 0.02, "isotope": "2H", "quadrupole_coupling_size_MHz": 0.188, "highest_NQR_line_MHz": 0.142}, "H4": {"Vzz_1e21_V_per_m2": 2.63, "asymmetry": 0.03, "isotope": "2H", "quadrupole_coupling_size_MHz": 0.181, "highest_NQR_line_MHz": 0.138}, "H5": {"Vzz_1e21_V_per_m2": 2.76, "asymmetry": 0.02, "isotope": "2H", "quadrupole_coupling_size_MHz": 0.191, "highest_NQR_line_MHz": 0.144}, "H6": {"Vzz_1e21_V_per_m2": 2.75, "asymmetry": 0.02, "isotope": "2H", "quadrupole_coupling_size_MHz": 0.19, "highest_NQR_line_MHz": 0.143}, "H7": {"Vzz_1e21_V_per_m2": 2.35, "asymmetry": 0.11, "isotope": "2H", "quadrupole_coupling_size_MHz": 0.162, "highest_NQR_line_MHz": 0.126}, "H8": {"Vzz_1e21_V_per_m2": 2.63, "asymmetry": 0.03, "isotope": "2H", "quadrupole_coupling_size_MHz": 0.182, "highest_NQR_line_MHz": 0.138}, "H9": {"Vzz_1e21_V_per_m2": 2.75, "asymmetry": 0.03, "isotope": "2H", "quadrupole_coupling_size_MHz": 0.19, "highest_NQR_line_MHz": 0.144}, "H10": {"Vzz_1e21_V_per_m2": 2.77, "asymmetry": 0.02, "isotope": "2H", "quadrupole_coupling_size_MHz": 0.192, "highest_NQR_line_MHz": 0.145}, "H11": {"Vzz_1e21_V_per_m2": 2.64, "asymmetry": 0.03, "isotope": "2H", "quadrupole_coupling_size_MHz": 0.182, "highest_NQR_line_MHz": 0.138}, "H12": {"Vzz_1e21_V_per_m2": 2.44, "asymmetry": 0.07, "isotope": "2H", "quadrupole_coupling_size_MHz": 0.168, "highest_NQR_line_MHz": 0.129}, "H13": {"Vzz_1e21_V_per_m2": 2.69, "asymmetry": 0.02, "isotope": "2H", "quadrupole_coupling_size_MHz": 0.186, "highest_NQR_line_MHz": 0.141}, "Hg": {"Vzz_1e21_V_per_m2": -81.3, "asymmetry": 0.04, "Vzz_axis": "along c (along its bonds to C and N)", "isotope": "201Hg", "quadrupole_coupling_size_MHz": 761, "highest_NQR_line_MHz": 381}, "C1": {"Vzz_1e21_V_per_m2": -1.03, "asymmetry": 0.96}, "C2": {"Vzz_1e21_V_per_m2": 1.34, "asymmetry": 0.21}, "C3": {"Vzz_1e21_V_per_m2": 2.23, "asymmetry": 0.3}, "C4": {"Vzz_1e21_V_per_m2": 4.25, "asymmetry": 0.2}, "C5": {"Vzz_1e21_V_per_m2": 2.67, "asymmetry": 0.33}, "C6": {"Vzz_1e21_V_per_m2": 2.66, "asymmetry": 0.07}, "O1": {"Vzz_1e21_V_per_m2": -12.5, "asymmetry": 0.41, "isotope": "17O", "quadrupole_coupling_size_MHz": 7.72, "highest_NQR_line_MHz": 2.25}, "O2": {"Vzz_1e21_V_per_m2": -12.4, "asymmetry": 0.48, "isotope": "17O", "quadrupole_coupling_size_MHz": 7.7, "highest_NQR_line_MHz": 2.22}, "Se": {"Vzz_1e21_V_per_m2": -60.5, "asymmetry": 0.48}}}, "structure": {"cell": {"a": 6.581, "b": 5.794, "c": 12.942, "beta": 89.54}, "sites": [["N", "2a", 0.2171, -0.005, 0.4709], ["H", "2a", 0.0638, 0.1847, 0.3031], ["H", "2a", 0.0648, 0.9868, 0.4544], ["H", "2a", 0.1587, 0.8812, 0.8273], ["H", "2a", 0.2511, 0.8162, 0.2615], ["H", "2a", 0.1185, 0.1854, 0.8203], ["H", "2a", 0.2603, 0.432, 0.0988], ["H", "2a", 0.2791, 0.8358, 0.4515], ["H", "2a", 0.2776, 0.346, 0.2638], ["H", "2a", 0.2667, 0.3228, 0.9713], ["H", "2a", 0.3704, 1.074, 0.824], ["H", "2a", 0.4651, 0.9799, 0.2231], ["H", "2a", 0.4784, 0.1365, 0.4044], ["H", "2a", 0.4776, 0.2721, 0.0533], ["Hg", "2a", 0.2271, 0.0338, 0.6367], ["C", "2a", 0.2302, 0.1828, 0.2985], ["C", "2a", 0.2168, 0.0434, 0.7963], ["C", "2a", 0.2994, 0.9832, 0.2309], ["C", "2a", 0.2993, 0.4155, 0.4584], ["C", "2a", 0.3157, 0.1764, 0.4084], ["C", "2a", 0.313, 0.2899, 0.0504], ["O", "2a", 0.2113, 0.4388, 0.5445], ["O", "2a", 0.3802, 0.5779, 0.408], ["Se", "2a", 0.1836, 1.0007, 0.0918]], "relaxed_in": "r²SCAN+rVV10", "starting_structure": "a measured one from the Crystallography Open Database"}, "ground_state": {"method": "r²SCAN+rVV10", "program": "dft", "energy_above_hull_meV_per_atom": 165, "magnetic_order": "none"}, "notes_on_the_results": {"notes": ["Among the atoms of Hg, Vzz lies along 2 different directions.", "Where the asymmetry is near 1, Vzz's sign and axis say little.", "The remaining notes are on the crystal's structure and ground state.", "Its volume ends 8% smaller than in the measured structure from which it began. The calculation leaves out thermal and zero-point expansion."]}, "run_times": {"this_property": ["r²SCAN+rVV10 single point with electric field gradients (48 atoms, 80 k-points): 3.0 min on 4 vCPUs (Intel Xeon)."]}}